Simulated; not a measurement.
{"formula": "Y2Ni3CuGa4", "space_group": "P-4m2", "property": "optical response and colour of a metal", "method": {"name": "r²SCAN", "program": "dft", "known_error": "In our tests on 21 metals, its reflectance near 633 nm missed the measured one by 4 percentage points in the median, but by 19 to 28 in copper, TiN and AuAl₂, and in an earlier test by 38 in VN."}, "notes": ["The spectrum is that of independent particles, without local fields or spin–orbit coupling. The free electrons' damping isn't calculated, but taken as 0.1 eV. The transitions between bands are smeared by 0.1 eV, and their lifetimes, which would smooth peaks and dips, are left out.", "A reflectance is a flat surface's at normal incidence, and the colour is that of its mirror reflection in daylight. They and ε are means over polarisations. The film is free-standing and has that mean ε, and the sunlight is AM1.5G. The sphere is far smaller than the wavelength, and a value for a range is a mean over photon energy.", "The lowest plasmon is taken as the first energy at which ε₁ rises through zero with an ε₂ under 2, or under 5 if that zero is sharp. The strongest peak of energy loss can lie far higher. Over 8 eV ε₁ often grazes zero, so the plasmon can be many eV wide, and another zero could have counted. Its energy hasn't been tested against measurement."], "structure": {"cell": {"a": 4.087, "c": 9.699}, "sites": [["Y", "2g", 0, 0.5, 0.2502], ["Ni", "1a", 0, 0, 0], ["Ni", "2g", 0, 0.5, 0.6302], ["Cu", "1b", 0.5, 0.5, 0], ["Ga", "1c", 0.5, 0.5, 0.5], ["Ga", "1d", 0, 0, 0.5], ["Ga", "2g", 0, 0.5, 0.8702]], "relaxed_in": "r²SCAN", "starting_structure": "a calculated one from the Alexandria database"}, "values": {"unscreened_plasma_energy_of_free_electrons_eV": 5.12, "least_unscreened_plasma_energy_over_polarisations_eV": 4.13, "polarisation_of_plasmon_and_onset": "across c", "lowest_plasmon_eV": 14.13, "interband_onset_eV": null, "reflectance_percent": {"450 nm": 47, "550 nm": 55, "633 nm": 64, "650 nm": 64}, "permittivity_at_633_nm": {"ε1": -8.9, "ε2": 13}, "interband_ε2": {"0.5 eV": 97, "0.75 eV": 44, "1 eV": 24, "1.25 eV": 16, "1.5 eV": 14, "2 eV": 12, "3 eV": 8.4, "5 eV": 6.9}, "plasmonic_quality_−ε1/ε2_at_633_nm": 0.67, "colour_CIELAB": {"L*": 79, "a*": 4, "b*": 9, "C*": 10}, "sunlight_absorbed_by_an_opaque_piece_percent": 34, "daylight_through_a_10_nm_film_percent": 37, "width_of_hyperbolic_range_eV": 0.0, "absorption_of_a_small_sphere_in_water_um2_per_um3": {"400 to 700 nm": 25, "700 to 1350 nm": 5.6}, "mean_interband_ε2_from_800_to_2500_nm": 32}, "ground_state": {"method": "r²SCAN", "program": "dft", "energy_above_hull_meV_per_atom": 27, "magnetic_order": "none"}, "notes_on_the_results": {"notes": ["The free electrons' plasma energy is 5.12 eV (5.5 across c and 4.1 along c). The plasmon is given for light polarised across c, where the crystal conducts best. That polarisation's ε₁ first rises through zero at 3.53 eV, but with an ε₂ of 6.9 that is too damped to count as a plasmon. The lowest zero that is sharp, or has little loss, is the plasmon at 14.13 eV.", "For light polarised across c, the ε₂ of the transitions between bands is already over 1 at 0.3 eV, the lowest energy that is looked at, so no onset is given. A clear window, in which it stays under 1 just above the plasmon, is looked for only where the plasmon lies under 5 eV.", "At 633 nm, depending on the polarisation, it reflects 65% across c and 61% along c, a contrast of 3 points by the unrounded values.", "The absorption of a small sphere of it in water has no strong, clear peak between 0.5 and 5 eV, but rises to 59 μm² per μm³ by 5 eV. The sphere's plasmon needs ε₁ near −3.5 and a small ε₂.", "From 4.14 eV to 4.59 eV, ε₁ is negative for one polarisation and positive for another, and that is the widest of several such stretches. But to count as hyperbolic it has to be larger in size than ε₂ in both, and no such range is 0.05 eV wide. Within that stretch it comes nearest at 4.26 eV, where ε is 0.77 + 8.1i across c and −0.84 + 8.9i along c."]}, "run_times": {"this_property": ["r²SCAN single point with independent-particle optics (10 atoms, 384 k-points, 192-point k-mesh for the optics, 152 bands, k·p interpolation between the k-points): 85 s on 4 vCPUs (AMD EPYC)."]}}